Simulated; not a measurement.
{"formula": "Ca2MnNi4As3", "space_group": "P-4m2", "property": "electric field gradients and quadrupole couplings", "method": {"name": "r²SCAN", "program": "our DFT code", "known_error": "In our tests on 74 crystals, none a known magnet or with a U, 83 quadrupole couplings lay typically 10% from the measured ones, but small ones can be far off, and in four salts with nearly degenerate d orbitals Fe's Mössbauer splittings were mostly 1.6 to 3 times too large."}, "notes": ["The gradients are for atoms at rest. Vzz is the tensor's principal value of largest size. A coupling is the size of eQVzz/h, for the isotope's tabulated quadrupole moment Q (Stone, IAEA, INDC(NDS)-0833, 2021). A site's number counts its element's sites in the structure's order.", "The gradients are those of the magnetic state, whose order, uneven filling of the orbitals or slight distortion can give a site a gradient or an asymmetry that the structure's symmetry forbids. Where it makes a site's atoms differ, the largest is given. An NQR line leaves out the hyperfine field of that order, which would split it.", "The remaining notes are on the crystal's structure and ground state.", "r²SCAN can give a metal moments that are too large, or that the real one lacks, and can choose the wrong order."], "caution": "Some of these results are doubtful; see the notes after them.", "values": {"sites": {"Ca": {"Vzz_1e21_V_per_m2": -0.84, "asymmetry": 0.78, "isotope": "43Ca", "quadrupole_coupling_size_MHz": 0.83, "highest_NQR_line_MHz": 0.166}, "Mn": {"Vzz_1e21_V_per_m2": 2.18, "asymmetry": 0.0, "isotope": "55Mn", "quadrupole_coupling_size_MHz": 17.4, "highest_NQR_line_MHz": 5.22}, "Ni1": {"Vzz_1e21_V_per_m2": 0.89, "asymmetry": 0.0, "isotope": "61Ni", "quadrupole_coupling_size_MHz": 3.48, "highest_NQR_line_MHz": 1.74}, "Ni2": {"Vzz_1e21_V_per_m2": 1.33, "asymmetry": 0.0, "isotope": "61Ni", "quadrupole_coupling_size_MHz": 5.2, "highest_NQR_line_MHz": 2.6}, "Ni3": {"Vzz_1e21_V_per_m2": 5.34, "asymmetry": 0.41, "isotope": "61Ni", "quadrupole_coupling_size_MHz": 20.9, "highest_NQR_line_MHz": 10.8}, "As1": {"Vzz_1e21_V_per_m2": -1.24, "asymmetry": 0.0, "Vzz_axis": "along c", "isotope": "75As", "quadrupole_coupling_size_MHz": 9.3, "highest_NQR_line_MHz": 4.65}, "As2": {"Vzz_1e21_V_per_m2": 0.48, "asymmetry": 0.09, "Vzz_axis": "at right angles to c", "isotope": "75As", "quadrupole_coupling_size_MHz": 3.61, "highest_NQR_line_MHz": 1.81}}}, "structure": {"cell": {"a": 4.033, "c": 9.805}, "sites": [["Ca", "2g", 0, 0.5, 0.2575], ["Mn", "1a", 0, 0, 0], ["Ni", "1c", 0.5, 0.5, 0.5], ["Ni", "1d", 0, 0, 0.5], ["Ni", "2g", 0, 0.5, 0.8682], ["As", "1b", 0.5, 0.5, 0], ["As", "2g", 0, 0.5, 0.631]], "relaxed_in": "r²SCAN", "starting_structure": "a calculated one from the Alexandria database"}, "ground_state": {"method": "r²SCAN", "program": "our DFT code", "energy_above_hull_meV_per_atom": 57, "magnetic_order": "antiferromagnetic"}, "notes_on_the_results": {"notes": ["At As2, a coarser mesh of k-points changes the gradient by 8%.", "By Löwdin's projections, As1's p orbital along the axis of Vzz holds 1.35 electrons, and the two across it 1.37 each on average; As2's p orbital along the axis of Vzz holds 1.34 electrons, and the two across it 1.33 each on average. These counts move charge from anions to cations, so they compare only between sites with like neighbours, and to about 0.03 electron. In our tests an imbalance of under 0.2 electron followed the gradient poorly.", "The gradient at Ni1, Ni2 and Ni3 is less sure than the known error says. In our repeats of gradients over 0.3 × 10²¹ V/m² that passed our other checks, our DFT code's and VASP's sizes differed by over a quarter at 17 of 48 sites of Ni and 12 of 44 of Ir, against 4% of all others.", "At Ca, Mn, Ni1, Ni2 and Ni3, a coarser mesh of k-points may change the gradient by up to a quarter, or by 0.04 × 10²¹ V/m² where it is small."]}, "run_times": {"this_property": ["Our DFT code, r²SCAN single point with electric field gradients, 2 runs (20 atoms, spin-polarised): 2.0 min (294 k-points) and 2.9 min (576 k-points) on 16 vCPUs.", "Our DFT code, r²SCAN single point (20 atoms, 294 k-points, spin-polarised): 86 s on 16 vCPUs (AMD EPYC).", "Together these used 1.7 vCPU-hours."]}}